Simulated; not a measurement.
{"formula": "Y4C3", "space_group": "I-43d", "property": "orbital make-up of the electronic states", "method": {"name": "r²SCAN, with Löwdin's projections of the states", "program": "our DFT code", "known_error": "In our tests on 61 crystals, our DFT code and VASP agreed within 0.05 eV on a centre and 1 point on a share nine times in ten, but another choice of orbitals often changes a share by 10 to 60% of itself, and typically moves a centre by 0.1 eV, or by 0.3 for an early metal's d and 0.7 for a metal's p."}, "notes": ["Our DFT code projects the states on free atoms' orbitals, made orthogonal by Löwdin's method, and our own script averages over energy, so counts and shares are approximate.", "A shell's centre is the mean energy of the middle 80% of its filled states, over all its element's atoms, and its marks are the means around their 10% and 90% points. Its count includes its share of the bonds, so a formally empty shell has one too.", "Energies are from the valence-band top, and states are counted down to −17 eV. A shell may have gaps between its marks, so its centre is a mean and needn't be a level. Weight in a distant band can pull a mark far out, and the centre too.", "The shares of the highest filled and the lowest empty state are means over any states that are degenerate with them. Those within 0.3 eV can differ, since a flatter band nearby can outweigh that state.", "The rest of the states lies in shells that aren't named, such as most elements' outer s, or in no orbital, as between the atoms. Most metals' empty p shells aren't projected on, so their neighbours' counts and shares take in part of that weight.", "The d shell of Y is wide enough to take in part of the neighbours' states, so its weight in the filled states can be too high.", "The remaining notes are on the crystal's structure and ground state.", "In an intermetallic compound, boride, carbide or silicide of a transition metal, the gap in r²SCAN can be too wide as well as too narrow."], "values": {"filled_shells": {"Y 4d": {"electrons_per_atom": 1.9, "centre_eV": null, "lower_mark_eV": null, "upper_mark_eV": -0.9}, "C 2p": {"electrons_per_atom": 3.4, "centre_eV": -1.55, "lower_mark_eV": -2.9, "upper_mark_eV": -0.8}}, "shares_within_0.3_eV_of_the_valence_band_top_percent": {"C 2p": 71, "Y 4d": 26, "the rest": 4}, "shares_within_0.3_eV_of_the_conduction_band_bottom_percent": {"Y 4d": 92, "C 2p": 5, "the rest": 3}, "shares_of_the_highest_filled_state_percent": {"C 2p": 79, "Y 4d": 17, "the rest": 4}, "shares_of_the_lowest_empty_state_percent": {"Y 4d": 97, "C 2p": 1, "the rest": 2}}, "structure": {"cell": {"a": 7.879}, "sites": [["Y", "16c", 0.0447, 0.0447, 0.0447], ["C", "12a", 0.375, 0, 0.25]], "relaxed_in": "r²SCAN", "starting_structure": "a calculated one from the Alexandria database"}, "ground_state": {"method": "r²SCAN", "program": "our DFT code", "energy_above_hull_meV_per_atom": 52, "magnetic_order": "none"}, "notes_on_the_results": {"notes": ["Part of Y 4d lies far down, among the s bands, which pull its lower mark down to −8.5 eV, and can pull its centre too, which comes out at −2.42 eV, so neither is given as a value."]}, "run_times": {"this_property": ["Our DFT code, r²SCAN single point with density of states (14 atoms, 6×6×6 k-mesh, 10×10×10 k-mesh for the density of states): 16 s on 16 vCPUs (AMD EPYC)."]}}